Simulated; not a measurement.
{"series": "Binding of L, with a charge of −2, to give Mg(II) with 1 × L, at a net charge of 0", "what_changes": "the ligand L", "about": "These values are gathered from the members' own records, and the series may have further members that aren't given here. A pair of members is compared in the methods that have both. The methods disagree on it if two put it in opposite orders, each by more than any stated margin, and it's otherwise too close to tell if one is within that margin. Signs are counted likewise. A percentage is null where the mean size is within the margin. Agreement between methods doesn't show that they're right.", "quantities": [{"quantity": "log₁₀ K of binding, with 12 outer waters", "methods_and_checks": ["Single points in def2-TZVPD and SMD water, with any CCSD(T) in a local approximation (DLPNO) and near its basis limit, on B3LYP-D4's structures and vibrations of the lowest forms that a learned potential proposed, at 25 °C. Any CCSD(T) has ωB97M-V's outer waters. All methods share their arrangements, which scatter by about 6 kJ/mol a solute, so small differences between members may be chance. Against 553 binding constants that were measured, or follow from measured constants, ωB97M-V's values with 12 outer waters were 2.5 powers of ten off on average (50% of their mean size), with a mean error of +1.8. The other methods' average misses were: PBE0-D3(BJ) 3.3, r²SCAN-D4 2.9, CCSD(T) 2.5 (on 131). Between like-charged cases that differ only in the ion or the ligand, the 2741 changes were off by 67% of their measured mean size, and 92% of the 1754 of a power of ten or more had the right sign. Within one oxidation state, the 2708 changes were off by 67% of their measured mean size, and 92% of the 1736 of a power of ten or more had the right sign. The check of ωB97M-V, whose marks were 2 powers of ten, 50% and 85%, was missed."], "members": [{"member": "1-hydroxyethane-1,1-diphosphonate, as C₂H₆O₇P₂²⁻", "note": "[Mg(H₂O)₆]²⁺ + C₂H₆O₇P₂²⁻ ⇌ [Mg(C₂H₆O₇P₂)(H₂O)₄] + 2 H₂O.", "ωB97M-V": 6.4, "PBE0-D3(BJ)": 8.1, "r²SCAN-D4": 6.7}, {"member": "L-tartrate, as C₄H₄O₆²⁻", "note": "[Mg(H₂O)₆]²⁺ + C₄H₄O₆²⁻ ⇌ [Mg(C₄H₄O₆)(H₂O)₅] + H₂O.", "ωB97M-V": 5.3, "PBE0-D3(BJ)": 5.8, "r²SCAN-D4": 6.0}, {"member": "catecholate, as C₆H₄O₂²⁻", "note": "[Mg(H₂O)₆]²⁺ + C₆H₄O₂²⁻ ⇌ [Mg(C₆H₄O₂)(H₂O)₄] + 2 H₂O.", "ωB97M-V": 11.2, "PBE0-D3(BJ)": 11.1, "r²SCAN-D4": 9.7}, {"member": "malonate, as C₃H₂O₄²⁻", "note": "[Mg(H₂O)₆]²⁺ + C₃H₂O₄²⁻ ⇌ [Mg(C₃H₂O₄)(H₂O)₄] + 2 H₂O.", "ωB97M-V": 3.7, "PBE0-D3(BJ)": 4.5, "r²SCAN-D4": 3.4}, {"member": "oxalate, as C₂O₄²⁻", "note": "[Mg(H₂O)₆]²⁺ + C₂O₄²⁻ ⇌ [Mg(C₂O₄)(H₂O)₄] + 2 H₂O.", "ωB97M-V": 7.5, "PBE0-D3(BJ)": 7.1, "r²SCAN-D4": 6.7}, {"member": "phosphate, as HPO₄²⁻", "note": "[Mg(H₂O)₆]²⁺ + HPO₄²⁻ ⇌ [Mg(HPO₄)(H₂O)₅] + H₂O.", "ωB97M-V": 3.9, "PBE0-D3(BJ)": 4.4, "r²SCAN-D4": 3.6}, {"member": "sulfate, as SO₄²⁻", "note": "[Mg(H₂O)₆]²⁺ + SO₄²⁻ ⇌ [Mg(SO₄)(H₂O)₅] + H₂O.", "ωB97M-V": 2.5, "PBE0-D3(BJ)": 4.1, "r²SCAN-D4": 3.2}], "agreement": {"margin": 0.5, "all methods": {"on_each_member's_sign": {"agree": 7, "disagree": 0}, "on_each_pair's_order": {"agree": 17, "disagree": 1, "too_close_to_tell": 3}}, "PBE0-D3(BJ) against ωB97M-V": {"on_each_member's_sign": {"agree": 7, "disagree": 0}, "on_each_pair's_order": {"agree": 17, "disagree": 1, "too_close_to_tell": 3}, "mean_difference": 0.657, "mean_absolute_difference_as_percent_of_the_mean_size": 13.8, "mean_absolute_difference_in_changes_between_members_as_percent_of_their_mean_size": 27.6}, "r²SCAN-D4 against ωB97M-V": {"on_each_member's_sign": {"agree": 7, "disagree": 0}, "on_each_pair's_order": {"agree": 17, "disagree": 0, "too_close_to_tell": 4}, "mean_difference": -0.171, "mean_absolute_difference_as_percent_of_the_mean_size": 11.4, "mean_absolute_difference_in_changes_between_members_as_percent_of_their_mean_size": 28.2}}}, {"quantity": "log₁₀ K of binding, with no outer waters", "methods_and_checks": ["Single points in def2-TZVPD and SMD water, with any CCSD(T) in a local approximation (DLPNO) and near its basis limit, on B3LYP-D4's structures and vibrations of the lowest forms that a learned potential proposed, at 25 °C. Each species' form was chosen by ωB97M-V, allowing for outer waters, and so needn't be its lowest without them, or in another method. Against 553 binding constants that were measured, or follow from measured constants, ωB97M-V's values with no outer waters were 9.3 powers of ten off on average (185% of their mean size), with a mean error of +9.3. The other methods' average misses were: PBE0-D3(BJ) 10.0, r²SCAN-D4 10.1, LC-ωPBE-D3(BJ) 10.4, CCSD(T) 9.1 (on 188). Between like-charged cases that differ only in the ion or the ligand, the 2741 changes were off by 121% of their measured mean size, and 93% of the 1754 of a power of ten or more had the right sign. Within one oxidation state, the 2708 changes were off by 120% of their measured mean size, and 93% of the 1736 of a power of ten or more had the right sign. The check of ωB97M-V, whose marks were 2 powers of ten, 50% and 85%, was missed."], "members": [{"member": "1-hydroxyethane-1,1-diphosphonate, as C₂H₆O₇P₂²⁻", "note": "[Mg(H₂O)₆]²⁺ + C₂H₆O₇P₂²⁻ ⇌ [Mg(C₂H₆O₇P₂)(H₂O)₄] + 2 H₂O.", "ωB97M-V": 12.3, "PBE0-D3(BJ)": 13.4, "r²SCAN-D4": 12.3, "LC-ωPBE-D3(BJ)": 13.7}, {"member": "L-tartrate, as C₄H₄O₆²⁻", "note": "[Mg(H₂O)₆]²⁺ + C₄H₄O₆²⁻ ⇌ [Mg(C₄H₄O₆)(H₂O)₅] + H₂O.", "ωB97M-V": 7.2, "PBE0-D3(BJ)": 7.6, "r²SCAN-D4": 8.1, "LC-ωPBE-D3(BJ)": 6.7}, {"member": "catecholate, as C₆H₄O₂²⁻", "note": "[Mg(H₂O)₆]²⁺ + C₆H₄O₂²⁻ ⇌ [Mg(C₆H₄O₂)(H₂O)₄] + 2 H₂O.", "ωB97M-V": 20.4, "PBE0-D3(BJ)": 19.9, "r²SCAN-D4": 19.5, "LC-ωPBE-D3(BJ)": 20.7}, {"member": "malonate, as C₃H₂O₄²⁻", "note": "[Mg(H₂O)₆]²⁺ + C₃H₂O₄²⁻ ⇌ [Mg(C₃H₂O₄)(H₂O)₄] + 2 H₂O.", "ωB97M-V": 11.5, "PBE0-D3(BJ)": 11.6, "r²SCAN-D4": 11.4, "LC-ωPBE-D3(BJ)": 11.8}, {"member": "oxalate, as C₂O₄²⁻", "note": "[Mg(H₂O)₆]²⁺ + C₂O₄²⁻ ⇌ [Mg(C₂O₄)(H₂O)₄] + 2 H₂O.", "ωB97M-V": 12.3, "PBE0-D3(BJ)": 11.8, "r²SCAN-D4": 11.8, "LC-ωPBE-D3(BJ)": 12.4}, {"member": "phosphate, as HPO₄²⁻", "note": "[Mg(H₂O)₆]²⁺ + HPO₄²⁻ ⇌ [Mg(HPO₄)(H₂O)₅] + H₂O.", "ωB97M-V": 10.8, "PBE0-D3(BJ)": 11.7, "r²SCAN-D4": 12.0, "LC-ωPBE-D3(BJ)": 11.1}, {"member": "sulfate, as SO₄²⁻", "note": "[Mg(H₂O)₆]²⁺ + SO₄²⁻ ⇌ [Mg(SO₄)(H₂O)₅] + H₂O.", "ωB97M-V": 8.5, "PBE0-D3(BJ)": 9.3, "r²SCAN-D4": 9.6, "LC-ωPBE-D3(BJ)": 8.6}], "agreement": {"margin": 0.5, "all methods": {"on_each_member's_sign": {"agree": 7, "disagree": 0}, "on_each_pair's_order": {"agree": 16, "disagree": 1, "too_close_to_tell": 4}}, "PBE0-D3(BJ) against ωB97M-V": {"on_each_member's_sign": {"agree": 7, "disagree": 0}, "on_each_pair's_order": {"agree": 17, "disagree": 0, "too_close_to_tell": 4}, "mean_difference": 0.329, "mean_absolute_difference_as_percent_of_the_mean_size": 5.2, "mean_absolute_difference_in_changes_between_members_as_percent_of_their_mean_size": 17.0}, "r²SCAN-D4 against ωB97M-V": {"on_each_member's_sign": {"agree": 7, "disagree": 0}, "on_each_pair's_order": {"agree": 16, "disagree": 1, "too_close_to_tell": 4}, "mean_difference": 0.243, "mean_absolute_difference_as_percent_of_the_mean_size": 5.7, "mean_absolute_difference_in_changes_between_members_as_percent_of_their_mean_size": 21.6}, "LC-ωPBE-D3(BJ) against ωB97M-V": {"on_each_member's_sign": {"agree": 7, "disagree": 0}, "on_each_pair's_order": {"agree": 20, "disagree": 0, "too_close_to_tell": 1}, "mean_difference": 0.286, "mean_absolute_difference_as_percent_of_the_mean_size": 3.6, "mean_absolute_difference_in_changes_between_members_as_percent_of_their_mean_size": 12.9}}}, {"quantity": "the product's shortest bond from the centre to that ligand, in Å", "methods_and_checks": ["B3LYP-D4 in C-PCM water, with no outer waters. Each species' form was chosen by ωB97M-V, allowing for outer waters, and so needn't be its lowest without them, or in another method."], "members": [{"member": "1-hydroxyethane-1,1-diphosphonate, as C₂H₆O₇P₂²⁻", "note": "In [Mg(C₂H₆O₇P₂)(H₂O)₄].", "B3LYP-D4": 2.022}, {"member": "L-tartrate, as C₄H₄O₆²⁻", "note": "In [Mg(C₄H₄O₆)(H₂O)₅].", "B3LYP-D4": 2.055}, {"member": "catecholate, as C₆H₄O₂²⁻", "note": "In [Mg(C₆H₄O₂)(H₂O)₄].", "B3LYP-D4": 2.01}, {"member": "malonate, as C₃H₂O₄²⁻", "note": "In [Mg(C₃H₂O₄)(H₂O)₄].", "B3LYP-D4": 2.018}, {"member": "oxalate, as C₂O₄²⁻", "note": "In [Mg(C₂O₄)(H₂O)₄].", "B3LYP-D4": 2.044}, {"member": "phosphate, as HPO₄²⁻", "note": "In [Mg(HPO₄)(H₂O)₅].", "B3LYP-D4": 2.012}, {"member": "sulfate, as SO₄²⁻", "note": "In [Mg(SO₄)(H₂O)₅].", "B3LYP-D4": 2.045}]}]}